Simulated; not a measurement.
{"formula": "Rb3Li2RhF9", "space_group": "P-3m1", "property": "relaxed structure and formation energy", "method": {"name": "r²SCAN", "program": "dft", "known_error": "On oxides and halides in our tests, it missed measured formation enthalpies by 0.07 eV per atom and volumes by 1% on average. Its competing phases and elements may have used any of our builds. Put on one zero, their energies agreed within 0.13 meV per atom in nine of ten, but about one magnetic run in fifty ended in another state."}, "notes": ["A learned potential took the relaxation's first steps, and DFT finished it. No distortion of lower symmetry was looked for, except any that an order of spins or orbitals brings, so the crystal may be unstable against one.", "The hull is built from a list of measured and predicted phases of these elements, in the same method. Most of those were relaxed by a learned potential and then loosely by DFT, which in a few left the potential's cell as it was.", "In our tests the cohesive energies of 22 transition metals missed by 0.4 eV per atom on average, and a compound carries its elements' errors in proportion.", "A label such as Rb1 counts that element's sites, in the structure's order.", "The formation energy is relative to bcc Rb, bcc Li, fcc Rh and F₂ molecules.", "Our list of phases has no other structure of this formula, so none was compared.", "The calculation leaves out spin–orbit coupling, which is strong on Rh, and can change or remove the moments, and with them the order and any gap.", "r²SCAN can choose the wrong magnetic order, or give one to a crystal that really has none."], "caution": "Some of these results are doubtful; see the notes after them.", "structure": {"cell": {"a": 5.883, "c": 7.478}, "sites": [["Rb", "1a", 0, 0, 0], ["Rb", "2d", "1/3", "2/3", 0.3132], ["Li", "2d", "1/3", "2/3", 0.9082], ["Rh", "1b", 0, 0, 0.5], ["F", "3e", 0.5, 0, 0], ["F", "6i", 0.1538, 0.8462, 0.6487]], "relaxed_in": "r²SCAN", "before_relaxation": {"source": "a calculated one from the Alexandria database", "space_group": "P-3m1", "cell": {"a": 6.025, "c": 7.689}, "sites": [["Rb", "1a", 0, 0, 0], ["Rb", "2d", "1/3", "2/3", 0.3128], ["Li", "2d", "1/3", "2/3", 0.9127], ["Rh", "1b", 0, 0, 0.5], ["F", "3e", 0.5, 0, 0], ["F", "6i", 0.1532, 0.8468, 0.6464]]}}, "values": {"formation_energy_eV_per_atom": -2.685, "energy_above_hull_meV_per_atom": 22, "cohesive_energy_eV_per_atom": 3.93, "band_gap_eV": 0.43, "gap_is_direct": false, "least_direct_gap_eV": 0.52, "density_g_per_cm3": 4.03, "volume_Å3_per_atom": 14.94, "magnetic_order": "ferromagnetic", "kind_of_order_is_decided_in_this_method": false, "net_moment_μB_per_formula_unit": 1.0, "dimensions_of_bonding": 3, "is_polar": false, "nearest_neighbours_Å": {"Li–F": 1.83, "Rh–F": 1.92, "Rb–F": 2.89}, "neighbours": {"Rb1": "12 F (6 at 2.94 and 6 at 3.06 Å) [RbF₁₂ cuboctahedron]", "Rb2": "12 F (3 at 2.89, 6 at 2.96 and 3 at 3.11 Å) and 1 Li at 3.03 Å [RbF₁₂ cuboctahedron]", "Li": "6 F (3 at 1.83 and 3 at 2.67 Å) [LiF₆ octahedron, uneven bonds, angles 73 to 107°]", "Rh": "6 F at 1.92 Å [RhF₆ octahedron]", "F1": "2 Li at 1.83 Å (180° apart) and 4 Rb (2 at 2.89 and 2 at 2.94 Å)", "F2": "1 Rh at 1.92 Å, 1 Li at 2.67 Å and 4 Rb (2 at 2.96, 1 at 3.06 and 1 at 3.11 Å)"}, "shortest_distances_of_other_pairs_Å": {"Li–Li": 3.66, "Rb–Rh": 3.67}, "lowest_mixture_of_other_formulas": [{"formula": "Rb2RhF6", "space_group": "P-3m1", "share_of_atoms": 0.6, "formation_energy_eV_per_atom": -2.463, "structure_is_from": "the Materials Project"}, {"formula": "LiF", "space_group": "Fm-3m", "share_of_atoms": 0.267, "formation_energy_eV_per_atom": -3.171, "structure_is_from": "the Materials Project"}, {"formula": "RbF", "space_group": "Fm-3m", "share_of_atoms": 0.133, "formation_energy_eV_per_atom": -2.87, "structure_is_from": "the Materials Project"}], "energy_above_that_mixture_meV_per_atom": 22}, "notes_on_the_results": {"notes": ["The lowest orders that were compared lie within 1 meV per magnetic atom of each other, so in this method the crystal would order only below about 10 K, if at all, unless other pairs of spins couple more strongly.", "Through its 6 F, Li shares corners with 3 Li (Li–F–Li 180°) and 3 Rh. Through its 6 F, Rh shares corners with 6 Li. That count leaves out Rb.", "The magnetic order is undecided, since the lowest states are too close to rank with confidence.", "The band gap is indirect, from L to Γ. Both edges of the gap belong to the minority spin. The least direct gap within one spin lies at M.", "Without a U, the gap in r²SCAN of a compound with moments on an open d shell can be several times too narrow."]}, "run_times": {"relaxation_and_ground_state": ["The learned potential PET-MAD, first guess at the structure, which DFT may not use (15 atoms): 10 s on 4 vCPUs (AMD EPYC).", "r²SCAN single point, 4 runs: from 11 s (15 atoms, 48 k-points, spin-polarised) to 29 s (30 atoms, 36 k-points, spin-polarised, light settings) on 4 vCPUs (Intel Xeon), summing to 70 s.", "r²SCAN single point, 5 runs (spin-polarised): from 13 s (30 atoms, 36 k-points, light settings) to 20 s (30 atoms, 144 k-points) on 16 vCPUs (Intel Xeon), summing to 79 s.", "r²SCAN relaxation (15 atoms, 100 k-points, spin-polarised, 6 steps): 14 s on 16 vCPUs (Intel Xeon).", "r²SCAN single point with band energies, 2 runs (15 atoms, 288 k-points, spin-polarised): 23 s (bands at 74 k-points) and 25 s (bands at 35 k-points) on 16 vCPUs (Intel Xeon).", "Together these used 43 vCPU-minutes."]}}